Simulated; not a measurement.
{"formula": "YPt7Bi2P2", "space_group": "I4/mmm", "property": "orbital make-up of the electronic states", "method": {"name": "r²SCAN, with Löwdin's projections of the states", "program": "our DFT code", "known_error": "In our tests on 61 crystals, our DFT code and VASP agreed within 0.05 eV on a centre and 1 point on a share nine times in ten, but another choice of orbitals often changes a share by 10 to 60% of itself, and typically moves a centre by 0.1 eV, or by 0.3 for an early metal's d and 0.7 for a metal's p."}, "notes": ["Our DFT code projects the states on free atoms' orbitals, made orthogonal by Löwdin's method, and our own script averages over energy, so counts and shares are approximate.", "A shell's centre is the mean energy of the middle 80% of its filled states, over all its element's atoms, and its marks are the means around their 10% and 90% points. Its count includes its share of the bonds, so a formally empty shell has one too.", "Energies are from the Fermi level, and states are counted down to −12 eV, or −17 for Y 4d, Bi 6s, Bi 6p and P 3p. A shell may have gaps between its marks, so its centre is a mean and needn't be a level. Weight in a distant band can pull a mark far out, and the centre too.", "Densities of states are of both spins, and are converged to about 5%, except beside narrow peaks and in dips. Those at the Fermi level are averaged over about 0.1 eV, so beside a steep edge they take in its tail.", "The rest of the states lies in shells that aren't named, such as most elements' outer s, or in no orbital, as between the atoms. Most metals' empty p shells aren't projected on, so their neighbours' counts and shares take in part of that weight.", "The d shell of Y is wide enough to take in part of the neighbours' states, so its weight in the filled states and at the Fermi level can be too high.", "These states are calculated without spin–orbit coupling, which would split Bi 6p and Pt 5d."], "structure": {"cell": {"a": 3.994, "c": 29.431}, "sites": [["Y", "2a", 0, 0, 0], ["Pt", "2b", 0, 0, 0.5], ["Pt", "4e", 0, 0, 0.3058], ["Pt", "8g", 0, 0.5, 0.0738], ["Bi", "4e", 0, 0, 0.21], ["P", "4e", 0, 0, 0.383]], "relaxed_in": "r²SCAN", "starting_structure": "a calculated one from the Alexandria database"}, "values": {"filled_shells": {"Y 4d": {"electrons_per_atom": 2.2, "centre_eV": -3.74, "lower_mark_eV": -6.2, "upper_mark_eV": -1.1}, "Pt 5d": {"electrons_per_atom": 8.9, "centre_eV": -3.67, "lower_mark_eV": -5.9, "upper_mark_eV": -1.9}, "Bi 6s": {"electrons_per_atom": 1.9, "centre_eV": -10.94, "lower_mark_eV": -12.4, "upper_mark_eV": -4.7}, "Bi 6p": {"electrons_per_atom": 3.0, "centre_eV": -3.35, "lower_mark_eV": -6.1, "upper_mark_eV": -0.7}, "P 3p": {"electrons_per_atom": 3.4, "centre_eV": -5.15, "lower_mark_eV": -7.4, "upper_mark_eV": -1.2}}, "states_at_the_fermi_level_per_eV_per_atom": 0.3, "mean_states_per_eV_per_atom_in_ranges_from_the_fermi_level": {"−1.5 to 0 eV": 0.42, "−0.3 to 0 eV": 0.3, "0 to 0.3 eV": 0.28, "0 to 1.5 eV": 0.38}, "shares_at_the_fermi_level_percent": {"Pt 5d": 35, "Bi 6p": 24, "P 3p": 18, "Y 4d": 3, "Bi 6s": 2, "the rest": 19}, "states_at_the_fermi_level_per_eV_per_atom_of_its_element": {"Y 4d": 0.092, "Pt 5d": 0.18, "Bi 6s": 0.037, "Bi 6p": 0.42, "P 3p": 0.32}}, "ground_state": {"method": "r²SCAN", "program": "our DFT code", "energy_above_hull_meV_per_atom": 0, "magnetic_order": "none"}, "notes_on_the_results": {"notes": ["Within 1.5 eV of the Fermi level the density of states, per eV and atom and averaged over about 0.1 eV, is highest (0.69) at the lower end of that range. Within 1.5 eV of the Fermi level it is lowest (0.28) at +0.15 eV."]}, "run_times": {"this_property": ["Our DFT code, r²SCAN single point with density of states (12 atoms, 9×9×9 k-mesh, 17×17×17 k-mesh for the density of states): 55 s on 16 vCPUs (AMD EPYC)."]}}